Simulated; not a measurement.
{"formula": "BSeCl", "space_group": "C2/m", "property": "effective masses", "method": {"name": "r²SCAN+rVV10 without spin–orbit coupling or phonons, as the bare bands' conductivity masses, averaged over each edge's carriers at 300 K", "program": "The DFT code and BoltzTraP2 26.3.1", "known_error": "In our tests against HSE06 with spin–orbit coupling, r²SCAN's mean masses were 8% off for the electrons of 12 semiconductors and 13% off for the holes of nine, which were mostly too light."}, "notes": ["A carrier's mass is the harmonic mean over directions.", "The distance to the next band is the least at one k-point, among the states within 0.1 eV of the edge.", "Coordinates of k are in the reciprocal axes of the conventional cell.", "The remaining notes are on the crystal's structure and ground state.", "The gap in r²SCAN+rVV10 is typically 20 to 30% too narrow, by our tests."], "caution": "The crystal's structure or ground state is in some doubt; see the notes after the results.", "structure": {"cell": {"a": 13.092, "b": 3.207, "c": 7.407, "beta": 112.9}, "sites": [["B", "4i", 0.1418, 0, 0.2414], ["Se", "4i", 0.2763, 0, 0.779], ["Cl", "4i", -0.0167, 0, 0.7312]], "relaxed_in": "r²SCAN+rVV10", "starting_structure": "a calculated one from the Alexandria database"}, "values": {"electron_mass_mₑ": 0.68, "electron_masses_by_direction_mₑ": {"along b": 0.28, "normal to the ab plane": 1.4, "along a": 8.2}, "electron_density_of_states_mass_mₑ": 2.4, "effective_density_of_conduction_states_at_300_K_per_cm3": 9.5e+19, "conduction_bottom_at": "near k = (0.92, 0.48, −0.48)", "distance_to_the_next_conduction_band_eV": 0.66, "hole_mass_mₑ": 1.1, "hole_masses_by_direction_mₑ": {"along b": 0.45, "at 11° from c": 3.0, "at 11° from the normal to the bc plane": 8.0}, "hole_density_of_states_mass_mₑ": 3.2, "effective_density_of_valence_states_at_300_K_per_cm3": 1.4e+20, "valence_top_at": "near k = (0, 0.43, 0)", "distance_to_the_next_valence_band_eV": 0.07}, "ground_state": {"method": "r²SCAN+rVV10", "program": "dft", "energy_above_hull_meV_per_atom": 58, "magnetic_order": "none"}, "notes_on_the_results": {"notes": ["The remaining notes are on the crystal's structure and ground state.", "The crystal's relaxation moved far from the starting structure.", "Another structure of this formula, one built by analogy with a form of GaSeCl, in space group Pnnm, whose strongest bonds, judged by their lengths, form layers, lies 56 meV per atom below the crystal."]}, "run_times": {"this_property": ["r²SCAN+rVV10 single point with band energies, 2 runs (6 atoms, 60 k-points): 5 s (bands at 1 k-point) and 12 s (bands at 111 k-points) on 4 vCPUs (Intel Xeon).", "r²SCAN+rVV10 single point with band energies, 4 runs (6 atoms, 60 k-points): from 4 s (bands at 267 k-points) to 8 s (bands at 320 k-points) on 16 vCPUs (Intel Xeon), summing to 28 s.", "BoltzTraP2, band interpolation and Boltzmann transport (6 atoms, 3 bands, 618 irreducible k-points): 8 s on 4 vCPUs (Intel Xeon).", "Together these used 9.1 vCPU-minutes."]}}